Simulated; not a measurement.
{"formula": "TiSe2O5", "space_group": "C2/c", "property": "band gap under pressure", "method": {"name": "r²SCAN+U+rVV10 (U = 1.4 eV on Ti), from cells of slightly less and more volume with the shape and atoms relaxed, at 0 K", "program": "dft", "known_error": "In our tests of r²SCAN on nine mostly stiff crystals without moments, the gap's dE/d ln V was on average 1.0 eV from the measured one and its dE/dP 7 meV per GPa, though a soft crystal's error per GPa can be many times that."}, "notes": ["Its molecules, chains or layers are only weakly bound to one another, so the modulus, and any slope per GPa, is rough.", "The remaining notes are on the crystal's structure and ground state.", "In our tests on oxides, the gap in r²SCAN with a U missed measured ones by 0.5 eV on average, and was about as often too wide as too narrow."], "caution": "Some of these results are doubtful; see the notes after them.", "structure": {"cell": {"a": 11.574, "b": 5.712, "c": 7.145, "beta": 110.08}, "sites": [["Ti", "4a", 0, 0, 0], ["Se", "8f", 0.1223, 0.4342, 0.3171], ["O", "4e", 0, 0.9068, 0.25], ["O", "8f", 0.1219, 0.2531, 0.5072], ["O", "8f", 0.1232, 0.2522, 0.1289]], "relaxed_in": "r²SCAN+U+rVV10 (U = 1.4 eV on Ti)", "starting_structure": "a calculated one from the Open Quantum Materials Database"}, "values": {"gap_slope_with_pressure_meV_per_GPa": -21.3, "gap_slope_with_log_volume_eV": 0.73, "least_direct_gap_slope_with_log_volume_eV": 0.61, "hydrostatic_bulk_modulus_GPa": 34.3}, "ground_state": {"method": "r²SCAN+U+rVV10", "program": "dft", "energy_above_hull_meV_per_atom": 69, "band_gap_eV": 2.08, "magnetic_order": "none"}, "notes_on_the_results": {"notes": ["With 2% less and more volume (steps of 0.02 in ln V), and the shape and atoms relaxed, the pressure changes by +0.75 and −0.62 GPa, which is a bulk modulus of 34.3 GPa. Each 1% of volume changes a by 0.52%, b by 0.31% and c by 0.08%, and the angles too.", "The r²SCAN+U+rVV10 gap changes by −13 meV when squeezed and by +16 meV when stretched, so dE/d ln V is 0.73 eV and dE/dP is −21.3 meV per GPa.", "The least direct gap changes by −10 meV when squeezed and by +14 meV when stretched, so its dE/d ln V is 0.61 eV and its dE/dP is −17.8 meV per GPa.", "A slope of under 1 eV in the volume is within the method's error, so even its sign is unsure."]}, "run_times": {"this_property": ["r²SCAN+U+rVV10 relaxation in a fixed cell, 9 runs (16 atoms, 200 k-points): from 13 s (1 step) to 67 s (6 steps) on 16 vCPUs (Intel Xeon), summing to 4.1 min.", "r²SCAN+U+rVV10 single point with band energies, 3 runs (16 atoms, 200 k-points, bands at 61 k-points): 13 to 16 s each on 16 vCPUs (Intel Xeon), summing to 42 s.", "Together these used 77 vCPU-minutes."]}}